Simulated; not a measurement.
{"formula": "FeTe", "space_group": "Cmme", "property": "effective masses", "method": {"name": "r²SCAN+rVV10 without spin–orbit coupling or phonons, as the bare bands' conductivity masses, averaged over each edge's carriers at 300 K", "program": "The DFT code and BoltzTraP2 26.3.1", "known_error": "We have no test on magnets, whose masses depend strongly on the functional."}, "notes": ["The layers lie in the ab plane.", "A carrier's mass is the harmonic mean over directions.", "The distance to the next band is the least at one k-point, among the states within 0.1 eV of the edge.", "The moments are held in their order, which a real crystal may have lost at 300 K. Another order, even of nearly the same energy, can halve or double a heavy mass.", "The remaining notes are on the crystal's structure and ground state.", "In square sheets of Fe in tetrahedra, r²SCAN gives moments that are too large, and often a gap. Real crystals with such sheets are mostly metals, with smaller moments or, as in FeSe and LiFeAs, no magnetic order.", "r²SCAN+rVV10 can choose the wrong magnetic order, or give one to a crystal that really has none."], "caution": "Some of these results are doubtful; see the notes after them.", "structure": {"cell": {"a": 5.499, "b": 5.883, "c": 6.217}, "sites": [["Fe", "4a", 0.25, 0, 0], ["Te", "4g", 0, 0.25, 0.2675]], "relaxed_in": "r²SCAN+rVV10", "starting_structure": "a calculated one from the Open Quantum Materials Database"}, "values": {"electron_mass_mₑ": 1.4, "electron_masses_by_direction_mₑ": {"along a": 1.1, "along b": 1.3, "along c": 1.9}, "electron_mass_within_layers_mₑ": 1.2, "electron_density_of_states_mass_mₑ": 2.1, "effective_density_of_conduction_states_at_300_K_per_cm3": 7.4e+19, "distance_to_the_next_conduction_band_of_its_spin_eV": 0.05, "hole_mass_mₑ": 1.3, "hole_masses_by_direction_mₑ": {"along b": 0.75, "along a": 1.2, "along c": 24}, "hole_mass_within_layers_mₑ": 0.91, "hole_density_of_states_mass_mₑ": 2.6, "effective_density_of_valence_states_at_300_K_per_cm3": 1e+20, "distance_to_the_next_valence_band_of_its_spin_eV": 0.86}, "ground_state": {"method": "r²SCAN+rVV10", "program": "dft", "energy_above_hull_meV_per_atom": 0, "magnetic_order": "antiferromagnetic"}, "notes_on_the_results": {"notes": ["The gap of these bands, 0.46 eV, is well under HSE06's, 1.11, but HSE06 can overstate the gaps of such compounds, so either may be the nearer.", "The real crystal may be a metal, without these band edges.", "The magnetic cell is twice as large as the crystal's primitive cell. That folds the bands, so the next band can be the same one, brought from another wavevector.", "The remaining notes are on the crystal's structure and ground state.", "The crystal's relaxation began in space group Pmmn with 4 atoms in the primitive cell, and didn't keep that symmetry.", "Only estimates put some other structures of this formula higher, so one may still be lower. They rest partly on a stored DFT result in the DFT code's r²SCAN, shifted by a fit to the scale of the DFT code's r²SCAN+rVV10, and partly on a structure that a learned potential relaxed, and DFT didn't."]}, "run_times": {"this_property": ["r²SCAN+rVV10 single point with band energies, 5 runs (8 atoms, 200 k-points, spin-polarised): from 8 s (bands at 54 k-points) to 45 s (bands at 272 k-points) on 16 vCPUs, summing to 2.5 min.", "r²SCAN+rVV10 single point with band energies (8 atoms, 200 k-points, bands at 1 k-point, spin-polarised): 26 s on 4 vCPUs (Intel Xeon).", "BoltzTraP2, band interpolation and Boltzmann transport (8 atoms, 12 bands, 567 irreducible k-points): 8 s on 4 vCPUs (AMD EPYC).", "Together these used 42 vCPU-minutes."]}}